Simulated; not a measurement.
{"formula": "Fr2RbAmF6", "space_group": "R-3m", "property": "electric field gradients and quadrupole couplings", "method": {"name": "r²SCAN", "program": "dft", "known_error": "In our tests on 74 crystals, none a known magnet or with a U, 83 quadrupole couplings lay typically 10% from the measured ones, but small ones can be far off, and in four salts with nearly degenerate d orbitals Fe's Mössbauer splittings were mostly 1.6 to 3 times too large."}, "notes": ["The gradients are for atoms at rest. Vzz is the tensor's principal value of largest size. A coupling is the size of eQVzz/h, for the isotope's tabulated quadrupole moment Q (Stone, IAEA, INDC(NDS)-0833, 2021).", "Spin–orbit coupling is left out, which can move the gradients at and beside Am. In our tests it moved some heavy elements' by next to nothing, and Bi's in Bi₂Se₃ by over half.", "We haven't compared a gradient at Fr with measurement, so the known error doesn't cover it.", "The gradients are those of the magnetic state, whose order, uneven filling of the orbitals or slight distortion can give a site a gradient or an asymmetry that the structure's symmetry forbids. Where it makes a site's atoms differ, the largest is given. An NQR line leaves out the hyperfine field of that order, which would split it.", "The remaining notes are on the crystal's structure and ground state.", "Nearly all the compounds of Am and Fr from which the hull is built are copies of like elements' compounds, so a missing competing phase is likelier than usual.", "A partly filled 5f shell has several states in r²SCAN, and a calculation can end in one that is up to 0.1 eV per atom above the lowest, with another gap and another ranking of the magnetic orders. An order of the 5f electrons can distort a crystal far more here than it really does: in our tests it strained a cubic one by 3.5%. In our tests against measurement, r²SCAN bound trivalent americium too weakly, by about 0.8 eV for each Am atom, and tetravalent by 0.4. So it can make americium divalent where it really isn't.", "The ground state's moments on americium are the spins alone, without the orbital moments that spin–orbit coupling brings. In trivalent americium, the usual kind, the orbital moment cancels the spin, so americium may really have no moment.", "r²SCAN puts the filled 5f levels of americium too high and the empty ones too low, so the real gap may be much wider than r²SCAN's, as it was by 1.5 to 2 eV in our tests of three dioxides.", "With spin–orbit coupling a gap in r²SCAN is usually too narrow, so it needn't be nearer the real one than the gap without.", "r²SCAN can choose the wrong magnetic order, or give one to a crystal that really has none."], "caution": "The crystal's structure or ground state is in some doubt; see the notes after the results.", "values": {"sites": {"Fr": {"Vzz_1e21_V_per_m2": 1.81, "asymmetry": 0.0}, "Rb": {"Vzz_1e21_V_per_m2": -3.32, "asymmetry": 0.0, "Vzz_axis": "along c", "isotope": "87Rb", "quadrupole_coupling_size_MHz": 10.7, "highest_NQR_line_MHz": 5.37}, "Am": {"Vzz_1e21_V_per_m2": null}, "F": {"Vzz_1e21_V_per_m2": 0.46, "asymmetry": 0.32}}}, "structure": {"cell": {"a": 6.945, "c": 17.5}, "sites": [["Fr", "6c", 0, 0, 0.238], ["Rb", "3a", 0, 0, 0], ["Am", "3b", 0, 0, 0.5], ["F", "18h", 0.1598, 0.8402, 0.5694]], "relaxed_in": "r²SCAN", "starting_structure": "a guess, made by putting other elements into another crystal's structure, with its cell estimated from like compounds, by learned potentials and a fit to DFT's volumes"}, "ground_state": {"method": "r²SCAN", "program": "dft", "energy_above_hull_meV_per_atom": 15, "magnetic_order": "ferromagnetic", "kind_of_order_is_decided_in_this_method": false}, "notes_on_the_results": {"notes": ["In 10²¹ V/m², Vzz comes out as +22.8 (asymmetry 0.00) at Am. That isn't given as a value, since the f shell may be partly filled, and this calculation can't be relied on for which of its orbitals are filled.", "The remaining notes are on the crystal's structure and ground state.", "The crystal's relaxation began in space group Fm-3m with 10 atoms in the primitive cell, and didn't keep that symmetry.", "The magnetic order is undecided, since the lowest states are too close to rank with confidence."]}, "run_times": {"this_property": ["r²SCAN single point with electric field gradients (10 atoms, 196 k-points, spin-polarised): 83 s on 4 vCPUs (Intel Xeon)."]}}